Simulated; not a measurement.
{"formula": "Co2FeGa", "space_group": "Fm-3m", "property": "a calculation that gave no result", "of": {"calculation": "a search for hops in a learned potential", "settings": {"ion": "Co", "by": "vacancy"}}, "method": {"name": "a search for hops in a learned potential, for the crystal as relaxed in r²SCAN", "program": "UPET 0.3.1, and the DFT code"}, "notes": ["The remaining notes are on the crystal's structure and ground state.", "r²SCAN can give a metal moments that are too large, or that the real one lacks, and can choose the wrong order."], "structure": {"cell": {"a": 5.671}, "sites": [["Co", "8c", 0.25, 0.25, 0.25], ["Fe", "4a", 0, 0, 0], ["Ga", "4b", 0.5, 0.5, 0.5]], "relaxed_in": "r²SCAN", "starting_structure": "a measured one from the Crystallography Open Database"}, "ground_state": {"method": "r²SCAN", "program": "dft", "energy_above_hull_meV_per_atom": 0, "magnetic_order": "ferromagnetic"}, "notes_on_the_results": {"notes": ["No barrier is given for Co by vacancies, since the lowest path that was found between Co's own sites needs a hop of 2.84 Å, while Fe's lie 2.46 Å from them, so that a cycle of jumps through those, which isn't tried, may be lower. So DFT had no sound path to calculate. The search ran in the learned potential PET-OMat, in a supercell of 64 atoms that repeats every 9.8 Å, with the crystal's lattice held. The vacancy and its saddles were then relaxed again in a cell of 256 atoms (16.0 Å), whose energies are given. Energies are counted from the vacancy's lowest form. The lowest hop is one of 2.84 Å along ⟨100⟩, with its saddle at 3.18 eV. Of 2 candidate hops, 1 was followed to a saddle. As the potential relaxes them, without DFT, the hops that it followed to a saddle cross the crystal in all three directions at 3.18 eV, which fails a check and may be far off. That figure doesn't count as a value. Every barrier, place, length and energy here, but the perfect crystal's, comes from structures that the learned potential relaxed and DFT didn't. Within one search, any second potential only recalculates the energies, with no atom moved, and its figures aren't given here."]}, "run_times": {"this_calculation": ["The learned potential PET-OMat, relaxations and nudged elastic bands for a vacancy's hops, then single points of the smaller cell in MACE-MPA-0 (63 atoms, at least 1 path, minima and saddles relaxed again with 255 atoms): 6.8 min on 16 vCPUs (AMD EPYC)."]}}